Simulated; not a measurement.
{"material": "Cu(111) on ZrO₂(001) (baddeleyite structure)", "family": "metal films on oxides and halides", "design": {"metal": "Cu(111)", "substrate": "ZrO2(001)"}, "interface": "Cu(111) on ZrO₂(001) (baddeleyite structure)", "metal_structure": "fcc", "model": "A clean film on a clean face, at 0 K. It is strained to a common cell with at least six of its atoms to a layer, and never to a smaller one or a multiple of that, even where the two lattices match, so it usually meets the face at many different sites. The work of adhesion is the work to part them, or twice the metal's surface energy if that is less. The contact angle follows from it by the Young–Dupré equation.", "method": "r²SCAN+rVV10 with PAW at 450 eV, in the DFT code. The learned potential PET-MAD searched for the face's reconstruction and the film's placing, and DFT relaxed the lowest that it found, with the ceramic's lower half held and the film's outer layers rigid. There is no dipole correction. Each material's crystal and surface energy, and an insulator's band edges, were calculated once beforehand, and aren't among this design's timed runs.", "check_against_measurements": {"summary": "The work of adhesion was compared with published wetting, mostly read at second hand (Harding 1970, Ogino 1973, Li 1992, Gladkikh 2015, and others). Nearly all is of liquid drops, whose works were divided by 0.78, the median ratio of the liquids' measured tensions to the calculated surface energies. On 46 pairs, changes were 0.73 J/m² off, against 0.84 for predicting none, but changes of substrate alone were no better than predicting none, and Fe, Co and Ni on silica came out about 1 J/m² too low. So the least change is supported only for a change of metal. A single contact angle, fitted to all pairs, does better, at 0.60. Pairs that reacted in the laboratory were left out, though some are allowed here, such as Ti on MgO. The angle was not scored, and the height and the barrier are unchecked. Three pairs that were found later, on Y₂O₃ and BaTiO₃, were missed by 0.4 to 0.6 J/m², and leave those figures nearly as they are. Only 16 of the listed crystals were compared, so the rest are unchecked, as are films of Sb, Bi and compounds.", "properties": {"work of adhesion": {"bar": "missed, with an error in a change of 0.73 J/m² where at most 0.45 was allowed, and 73% of signs right where 80% were needed", "least_change_taken_as_resolved": "0.8 J/m²"}}, "failed": {"a work of adhesion's change between two substrates": "an error in a change of 0.68 J/m², against a bar of 0.45 and 0.60 for predicting no change"}}, "work_of_adhesion_J_per_m2": 1.05, "work_to_part_J_per_m2": 1.05, "work_to_part_before_sides_relax_J_per_m2": 1.25, "work_to_part_by_PET_MAD_J_per_m2": 0.79, "given_back_as_sides_relax_J_per_m2": {"film": 0.07, "ceramic": 0.14}, "contact_angle_degrees": 116, "metal_surface_energy_J_per_m2": 1.85, "ceramic_surface_energy_mean_of_both_faces_J_per_m2": 1.85, "first_layer_above_highest_ceramic_atom_angstrom": 1.72, "first_layer_to_nearest_ceramic_atom": {"Cu–O": {"least_angstrom": 1.97, "mean_angstrom": 2.45, "film_atoms": 15, "film_atoms_near_the_least": 8, "near_means_within_angstrom": 0.35}, "Cu–Zr": {"least_angstrom": 2.79, "mean_angstrom": 3.15, "film_atoms": 15, "film_atoms_near_the_least": 8, "near_means_within_angstrom": 0.35}}, "in_the_top_angstrom_of_a_cell_of_the_bare_face": "2 O and 1 Zr", "area_angstrom2": 80.5, "film_principal_strains": [0.0105, -0.0322], "angle_as_laid_between_film_shortest_in_plane_bond_and_face_shortest_repeat_degrees": 16.2, "k_mesh": [4, 3, 1], "electron_barrier_with_HSE06_edges_eV": 1.27, "ceramic_HSE06_gap_on_its_mesh_eV": 5.23, "barrier_range_over_the_middle_atoms_eV": 0.45, "barrier_definition": "The bulk's HSE06 conduction edge, lined up on the electrostatic potential at the slab's middle atoms, less the slab's r²SCAN+rVV10 Fermi level. The range is the span of those atoms' line-ups. That span is between single sites of a thin, relaxed slab, and isn't the mean's error. In 173 test designs the innermost atoms alone moved the mean by at most about 0.25 eV.", "bulk_HSE06_and_r2SCAN_edges_seconds_on_16_CPUs": 103, "crystals": ["ZrO₂ is indexed in P21/c, with a = 5.131 Å, b = 5.232 Å, c = 5.290 Å, β = 99.2°, as DFT relaxed it."], "structure_relaxed_by_PET_MAD": {"cell_angstrom": [[5.131, 5.232, 0.0], [-10.261, 5.232, 0.0], [0.0, 0.0, 29.008]], "elements": ["O", "O", "O", "O", "O", "O", "Zr", "Zr", "Zr", "Zr", "Zr", "Zr", "O", "O", "O", "O", "O", "O", "O", "O", "O", "O", "O", "O", "Zr", "Zr", "Zr", "Zr", "Zr", "Zr", "O", "O", "O", "O", "O", "O", "O", "O", "O", "O", "O", "O", "Zr", "Zr", "Zr", "Zr", "Zr", "Zr", "O", "O", "O", "O", "O", "O", "O", "O", "O", "O", "O", "O", "Zr", "Zr", "Zr", "Zr", "Zr", "Zr", "O", "O", "O", "O", "O", "O", "Cu", "Cu", "Cu", "Cu", "Cu", "Cu", "Cu", "Cu", "Cu", "Cu", "Cu", "Cu", "Cu", "Cu", "Cu", "Cu", "Cu", "Cu", "Cu", "Cu", "Cu", "Cu", "Cu", "Cu", "Cu", "Cu", "Cu", "Cu", "Cu", "Cu", "Cu", "Cu", "Cu", "Cu", "Cu", "Cu", "Cu", "Cu", "Cu", "Cu", "Cu", "Cu", "Cu", "Cu", "Cu", "Cu", "Cu", "Cu", "Cu", "Cu", "Cu", "Cu", "Cu", "Cu", "Cu", "Cu", "Cu", "Cu", "Cu", "Cu"], "positions_angstrom": [[-3.629, 6.755, 5.5], [-8.759, 6.755, 5.5], [1.502, 6.755, 5.5], [-6.431, 4.196, 5.853], [3.831, 4.196, 5.853], [-1.3, 4.196, 5.853], [-4.851, 5.473, 6.418], [-9.981, 5.473, 6.418], [0.28, 5.473, 6.418], [-2.474, 8.018, 6.655], [2.656, 2.786, 6.655], [-2.474, 2.786, 6.655], [-0.965, 6.784, 7.164], [-6.096, 6.784, 7.164], [-0.965, 1.551, 7.164], [-4.058, 9.145, 7.59], [1.073, 3.913, 7.59], [-4.058, 3.913, 7.59], [-3.7, 6.456, 8.071], [-8.831, 6.456, 8.071], [1.43, 6.456, 8.071], [-6.849, 3.55, 8.598], [3.413, 3.55, 8.598], [-1.718, 3.55, 8.598], [-0.045, 7.626, 9.004], [-5.176, 7.626, 9.004], [-0.045, 2.394, 9.004], [-8.047, 4.996, 9.369], [2.214, 4.996, 9.369], [-2.917, 4.996, 9.369], [-1.259, 6.177, 9.763], [-6.39, 6.177, 9.763], [-1.259, 0.945, 9.763], [-4.507, 9.114, 10.402], [0.624, 3.881, 10.402], [-4.507, 3.881, 10.402], [-4.046, 6.566, 10.752], [1.086, 1.331, 10.737], [1.082, 6.565, 10.744], [-7.276, 4.281, 11.273], [2.989, 4.282, 11.273], [-2.143, 4.299, 11.282], [-0.492, 5.469, 11.662], [-5.617, 5.448, 11.65], [4.646, 5.456, 11.654], [-3.372, 8.089, 12.042], [1.756, 2.856, 12.031], [-3.364, 2.855, 12.025], [-1.661, 6.94, 12.46], [-6.81, 6.9, 12.454], [-1.668, 1.701, 12.431], [-4.893, 9.208, 13.017], [0.256, 4.007, 13.013], [-4.849, 3.996, 12.969], [-4.438, 6.562, 13.522], [0.671, 1.302, 13.463], [0.72, 6.58, 13.517], [-2.502, 8.911, 13.915], [2.635, 3.646, 13.89], [-2.483, 3.65, 13.934], [-0.867, 7.766, 14.316], [-6.099, 7.638, 14.336], [-0.924, 2.428, 14.315], [-8.88, 5.0, 14.678], [1.463, 5.032, 14.682], [-3.594, 5.098, 14.696], [-1.91, 6.265, 15.161], [-7.296, 6.252, 15.186], [3.231, 6.084, 15.109], [-5.1, 3.976, 15.483], [-5.054, 8.886, 15.63], [0.227, 3.605, 15.593], [-1.555, 6.742, 17.154], [0.188, 8.512, 17.314], [-2.216, 9.209, 17.404], [-4.56, 9.99, 17.365], [-7.018, 10.747, 17.148], [0.857, 6.139, 17.346], [1.913, 10.265, 17.488], [-0.438, 10.976, 17.327], [-2.8, 11.676, 17.163], [-5.201, 12.366, 17.359], [2.578, 7.884, 17.368], [-3.915, 7.463, 17.276], [-6.292, 8.263, 17.351], [-3.538, 14.17, 17.327], [4.303, 9.562, 17.266], [-0.559, 5.766, 19.34], [1.169, 7.521, 19.403], [-1.212, 8.168, 19.356], [-3.628, 8.897, 19.408], [-6.022, 9.632, 19.383], [-8.387, 10.314, 19.362], [2.917, 9.241, 19.417], [0.465, 9.937, 19.433], [-1.907, 10.654, 19.377], [-4.269, 11.351, 19.37], [-6.677, 12.038, 19.366], [-2.938, 6.488, 19.4], [-0.202, 12.393, 19.376], [-2.584, 13.087, 19.331], [-4.97, 13.804, 19.408], [0.436, 4.73, 21.452], [2.147, 6.474, 21.452], [-0.248, 7.172, 21.452], [-2.642, 7.869, 21.452], [-5.036, 8.567, 21.452], [-7.43, 9.265, 21.452], [3.857, 8.218, 21.452], [1.463, 8.916, 21.452], [-0.932, 9.614, 21.452], [-3.326, 10.311, 21.452], [-5.72, 11.009, 21.452], [3.173, 10.66, 21.452], [0.778, 11.358, 21.452], [-1.616, 12.055, 21.452], [-4.01, 12.753, 21.452], [-1.616, 6.823, 23.508], [0.094, 8.567, 23.508], [-2.3, 9.265, 23.508], [-4.694, 9.962, 23.508], [-7.088, 10.66, 23.508], [0.778, 6.125, 23.508], [1.805, 10.311, 23.508], [-0.59, 11.009, 23.508], [-2.984, 11.706, 23.508], [-5.378, 12.404, 23.508], [2.489, 7.869, 23.508], [-4.01, 7.521, 23.508], [-6.404, 8.218, 23.508], [-3.668, 14.148, 23.508], [4.199, 9.614, 23.508]]}, "structure_relaxed_by_DFT": {"cell_angstrom": [[5.131, 5.232, 0.0], [-10.261, 5.232, 0.0], [0.0, 0.0, 29.008]], "elements": ["O", "O", "O", "O", "O", "O", "Zr", "Zr", "Zr", "Zr", "Zr", "Zr", "O", "O", "O", "O", "O", "O", "O", "O", "O", "O", "O", "O", "Zr", "Zr", "Zr", "Zr", "Zr", "Zr", "O", "O", "O", "O", "O", "O", "O", "O", "O", "O", "O", "O", "Zr", "Zr", "Zr", "Zr", "Zr", "Zr", "O", "O", "O", "O", "O", "O", "O", "O", "O", "O", "O", "O", "Zr", "Zr", "Zr", "Zr", "Zr", "Zr", "O", "O", "O", "O", "O", "O", "Cu", "Cu", "Cu", "Cu", "Cu", "Cu", "Cu", "Cu", "Cu", "Cu", "Cu", "Cu", "Cu", "Cu", "Cu", "Cu", "Cu", "Cu", "Cu", "Cu", "Cu", "Cu", "Cu", "Cu", "Cu", "Cu", "Cu", "Cu", "Cu", "Cu", "Cu", "Cu", "Cu", "Cu", "Cu", "Cu", "Cu", "Cu", "Cu", "Cu", "Cu", "Cu", "Cu", "Cu", "Cu", "Cu", "Cu", "Cu", "Cu", "Cu", "Cu", "Cu", "Cu", "Cu", "Cu", "Cu", "Cu", "Cu", "Cu", "Cu"], "positions_angstrom": [[-3.629, 6.755, 5.5], [-8.759, 6.755, 5.5], [1.502, 6.755, 5.5], [-6.431, 4.196, 5.853], [3.831, 4.196, 5.853], [-1.3, 4.196, 5.853], [-4.851, 5.473, 6.418], [-9.981, 5.473, 6.418], [0.28, 5.473, 6.418], [-2.474, 8.018, 6.655], [2.656, 2.786, 6.655], [-2.474, 2.786, 6.655], [-0.965, 6.784, 7.164], [-6.096, 6.784, 7.164], [-0.965, 1.551, 7.164], [-4.058, 9.145, 7.59], [1.073, 3.913, 7.59], [-4.058, 3.913, 7.59], [-3.7, 6.456, 8.071], [-8.831, 6.456, 8.071], [1.43, 6.456, 8.071], [-6.849, 3.55, 8.598], [3.413, 3.55, 8.598], [-1.718, 3.55, 8.598], [-0.045, 7.626, 9.004], [-5.176, 7.626, 9.004], [-0.045, 2.394, 9.004], [-8.047, 4.996, 9.369], [2.214, 4.996, 9.369], [-2.917, 4.996, 9.369], [-1.259, 6.177, 9.763], [-6.39, 6.177, 9.763], [-1.259, 0.945, 9.763], [-4.507, 9.114, 10.402], [0.624, 3.881, 10.402], [-4.507, 3.881, 10.402], [-4.051, 6.57, 10.72], [1.08, 1.336, 10.707], [1.08, 6.57, 10.713], [-7.279, 4.29, 11.257], [2.982, 4.292, 11.26], [-2.147, 4.311, 11.268], [-0.49, 5.479, 11.673], [-5.619, 5.461, 11.662], [4.64, 5.467, 11.666], [-3.374, 8.091, 12.048], [1.751, 2.857, 12.044], [-3.362, 2.857, 12.033], [-1.665, 6.952, 12.417], [-6.823, 6.906, 12.426], [-1.669, 1.717, 12.401], [-4.9, 9.224, 12.985], [0.243, 4.02, 12.996], [-4.856, 4.009, 12.946], [-4.451, 6.576, 13.475], [0.663, 1.322, 13.424], [0.713, 6.593, 13.465], [-2.515, 8.895, 13.902], [2.616, 3.629, 13.883], [-2.5, 3.631, 13.927], [-0.869, 7.772, 14.31], [-6.11, 7.637, 14.343], [-0.93, 2.431, 14.332], [-8.896, 5.006, 14.652], [1.455, 5.045, 14.669], [-3.598, 5.11, 14.675], [-1.909, 6.248, 15.098], [-7.31, 6.232, 15.138], [3.217, 6.065, 15.048], [-5.117, 3.987, 15.451], [-5.075, 8.906, 15.574], [0.219, 3.617, 15.565], [-1.542, 6.735, 17.128], [0.197, 8.496, 17.272], [-2.201, 9.209, 17.385], [-4.55, 9.982, 17.339], [-7.006, 10.719, 17.13], [0.872, 6.12, 17.342], [1.91, 10.259, 17.443], [-0.435, 10.98, 17.303], [-2.81, 11.679, 17.134], [-5.215, 12.352, 17.354], [2.59, 7.867, 17.349], [-3.893, 7.458, 17.284], [-6.286, 8.239, 17.331], [-3.53, 14.159, 17.308], [4.298, 9.555, 17.243], [-0.547, 5.756, 19.319], [1.176, 7.52, 19.373], [-1.204, 8.169, 19.328], [-3.622, 8.892, 19.374], [-6.009, 9.626, 19.348], [-8.379, 10.306, 19.344], [2.92, 9.239, 19.379], [0.475, 9.93, 19.396], [-1.893, 10.653, 19.344], [-4.26, 11.348, 19.349], [-6.674, 12.028, 19.347], [-2.919, 6.475, 19.375], [-0.192, 12.392, 19.353], [-2.579, 13.081, 19.311], [-4.964, 13.799, 19.37], [0.453, 4.724, 21.416], [2.163, 6.468, 21.416], [-0.231, 7.166, 21.416], [-2.626, 7.864, 21.416], [-5.02, 8.561, 21.416], [-7.414, 9.259, 21.416], [3.873, 8.212, 21.416], [1.479, 8.91, 21.416], [-0.915, 9.608, 21.416], [-3.31, 10.306, 21.416], [-5.704, 11.003, 21.416], [3.189, 10.654, 21.416], [0.795, 11.352, 21.416], [-1.599, 12.05, 21.416], [-3.994, 12.747, 21.416], [-1.599, 6.817, 23.471], [0.111, 8.561, 23.471], [-2.283, 9.259, 23.471], [-4.678, 9.957, 23.471], [-7.072, 10.654, 23.471], [0.795, 6.12, 23.471], [1.821, 10.306, 23.471], [-0.573, 11.003, 23.471], [-2.968, 11.701, 23.471], [-5.362, 12.398, 23.471], [2.505, 7.864, 23.471], [-3.994, 7.515, 23.471], [-6.388, 8.212, 23.471], [-3.652, 14.142, 23.471], [4.215, 9.608, 23.471]]}, "run_times": ["search of a film's placings with PET-MAD (132 atoms): 87 s on 16 vCPUs (Intel Xeon).", "r²SCAN+rVV10 relaxation of a slab, 5 runs (60 to 132 atoms): 50 to 603 s each on 16 vCPUs (AMD EPYC, Intel Xeon).", "r²SCAN+rVV10 levels of a slab (132 atoms): 256 s on 16 vCPUs (AMD EPYC)."]}